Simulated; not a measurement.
{"formula": "K2HfH6", "space_group": "P-62m", "property": "point defect", "of": {"defect": "H vacancy", "site": ["H", "3g", 0.6916, 0, 0.5]}, "method": {"name": "r²SCAN supercell at one k-point, searched from several starting structures in PBEsol, corrected for its size, and set against HSE06's band edges", "program": "VASP 6.6.1, with our DFT code for the band edges and the permittivity, and pydefect 0.10.1 for the correction", "known_error": "Seven anion vacancies' levels were 0.6 eV from measured ones on average; formation energies were 0.5 eV off for Schottky and Frenkel pairs, nearly all in halides, and a like calculation of neutral oxygen vacancies was 0.8 eV off."}, "notes": ["The remaining notes are on the crystal's structure and ground state.", "The gap in r²SCAN is typically 20 to 30% too narrow, by our tests."], "caution": "Some of these results are doubtful; see the notes after them.", "values": {"host_band_gap_eV": 4.88, "stable_charges": [1, 0, -1], "transition_levels": [{"charges": "+1/0", "above_valence_band_eV": 2.81, "below_conduction_band_eV": 2.07}, {"charges": "0/-1", "above_valence_band_eV": 4.59, "below_conduction_band_eV": 0.29}], "formation_energy_with_fermi_level_at_valence_band_top_eV": {"+1": -2.09, "0": 0.72, "-1": 5.31}, "formation_energy_with_fermi_level_in_mid_gap_eV": 0.35, "growth_for_these_energies": {"chemical_potentials_from_elements_at_0_K_eV": {"H": -0.57}, "in_equilibrium_with": ["solid KH from the Materials Project", "solid HfH₂ from the Materials Project"]}, "unpaired_electrons": {"+1": 0, "0": 1, "-1": 0}, "capture_of_a_carrier": {"charge_before": 0, "captures": "hole", "zero_phonon_line_eV": 2.81, "relaxation_energy_eV": 0.55, "mean_phonon_energy_meV": 119, "huang_rhys_factor": null, "classical_barrier_to_nonradiative_capture_eV": 2.33, "emission_peak_if_radiative_eV": 2.26, "emission_width_at_300_K_eV": 0.61}}, "structure": {"cell": {"a": 6.318, "c": 3.257}, "sites": [["K", "2c", "1/3", "2/3", 0], ["Hf", "1b", 0, 0, 0.5], ["H", "3f", 0.1972, 0, 0], ["H", "3g", 0.6916, 0, 0.5]], "relaxed_in": "r²SCAN", "starting_structure": "a guess, made by putting other elements into another crystal's structure, and relaxing or resizing it with learned potentials"}, "ground_state": {"method": "r²SCAN", "program": "our DFT code", "energy_above_hull_meV_per_atom": 0, "magnetic_order": "none"}, "notes_on_the_results": {"notes": ["Charges from +1 to −1 were calculated, in a supercell of 81 atoms whose images lie 9.8 Å apart. There, at one mean-value k-point, away from Γ, VASP relaxed seven defect structures with PBEsol, and then, with r²SCAN, the best at each charge that the defect held. A relaxation stops, often at its first step in the second functional, once it is predicted to gain under 4 meV more in the first or 8 meV in the second, and that gain is counted. One that runs out of steps may have up to 50 meV left. The size correction (after Kumagai and Oba) uses a static permittivity of 5.9 to 8.9 by axis. Of two sites it is on the one that is lowest at a charge of +1, by 0.28 eV in PBEsol. Its other charges were started only there, and on another site its levels may differ.", "Aligned by the mean electrostatic potential, HSE06's valence-band top lies 0.40 eV below r²SCAN's, and its conduction-band bottom 0.26 eV above r²SCAN's, whose gap is 4.23 eV with the supercell's settings. These values leave out spin–orbit coupling, which narrows the ground state's gap by 0.10 eV. Unless it is said below, a deep level stays put while those edges move, so its depth changes by that edge's shift.", "At a charge of +1, its nearest Hf (at first 1.95 Å away) moves about 0.25 Å outwards, and its 4 nearest H (at first 2.36 Å away) move about 0.15 Å inwards. At a charge of 0, with one unpaired electron and 72% of the atoms' spin on one Hf, its nearest Hf (at first 1.95 Å away) moves about 0.15 Å outwards, and its 4 nearest H (at first 2.36 Å away) move about 0.05 Å inwards. At a charge of −1, its nearest Hf (at first 1.95 Å away) moves about 0.15 Å outwards, and its 4 nearest H (at first 2.36 Å away) move about 0.05 Å inwards.", "By these energies the crystal can't form from H₂ at 1000 K and 1 bar (−0.71 eV for H), so the growth that needs the least of that gas is taken, whether or not it is the best.", "At a charge of 0 the defect can capture a hole from the valence-band top, which frees 2.81 eV. The atoms then move, by 2.1 amu^½ Å in mass-weighted distance, and give 0.55 eV to phonons, so the emission peaks at 2.26 eV. Of that relaxation, 0.26 eV is the correction for the cell's size, mostly for the ions' polarisation beyond it. The motion and its forces are only those within the cell. By the forces that set off that motion, the phonons' mean energy is 119 meV, and so the Huang–Rhys factor is 4.6. That makes the band 0.60 eV wide at half its height in the cold, and 0.61 eV at 300 K. The two states' parabolas cross 2.3 eV up, which is the classical barrier to capture without light. Any error in HSE06's gap passes into these energies. Stiff modes rule the phonons' mean energy, and far softer ones the atoms' motion, so that Huang–Rhys factor can't be trusted. The hole is taken from its band's edge, though by this method it first traps itself in this crystal, by 0.85 eV, which would lower the zero-phonon line by as much. In our tests in GaN, this method's emission peaks were 0.15 to 0.9 eV too low.", "With the Fermi level less than 2.09 eV above the valence-band top its energy is below zero, so it would form until it had pushed the Fermi level back.", "By this method, the last electron at a charge of −1 is bound hardly more deeply, if at all, than one that traps itself in the perfect crystal, which gains perhaps 0.20 eV with its self-interaction avoided. So it may belong or pass to the host, and that charge may not be stable. HSE06 often makes so wide a gap too narrow, by a few tenths of an eV or, in the widest, by over 2 eV, so levels may lie further from one edge or both than is given, and one just inside the true gap may be missed. The edges' error also passes into the formation energies of charged states, and of those with a shallow or localised carrier."]}, "run_times": {"this_property": ["Our DFT code, r²SCAN single point (9 atoms, 112 k-points): 7 s on 4 vCPUs (Intel Xeon).", "Our DFT code, HSE06 single point with band energies (9 atoms, 54 k-points, bands at 4 k-points): 17 s on 16 vCPUs (Intel Xeon).", "Our DFT code, r²SCAN single point with band energies (9 atoms, 225 k-points, bands at 4 k-points): 13 s on 4 vCPUs (Intel Xeon).", "Our DFT code, r²SCAN DFPT Γ-point phonons, permittivity and Born charges with their ground state (9 atoms, 112 k-points, further k-points of its own for the field's response): 12 s on 16 vCPUs (Intel Xeon).", "pydefect, finite-size charge corrections, 8 runs: 2 to 4 s each on 4 vCPUs, summing to 20 s.", "Its runs, timed or not, include those on the perfect crystal, and any on an element, but not those behind its hull of competing phases."]}}